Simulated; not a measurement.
{"formula": "BaY2Si2O7F2", "space_group": "P-1", "property": "point defect", "of": {"defect": "interstitial H"}, "method": {"name": "r²SCAN supercell at one k-point, searched from several starting structures in PBEsol, corrected for its size, and set against HSE06's band edges", "program": "VASP 6.6.1, with our DFT code for the band edges and the permittivity, and pydefect 0.10.1 for the correction", "known_error": "Hydrogen's levels were 0.07 eV from measured ones on average in eight semiconductors, though in wide gaps it came out deep where a shallow state is also seen; formation energies were 0.5 eV off for Schottky and Frenkel pairs, nearly all in halides, and a like calculation of neutral oxygen vacancies was 0.8 eV off."}, "notes": ["Charges from +1 to −1 were calculated, in a supercell of 84 atoms whose images lie 10.0 Å apart. There, at one mean-value k-point, away from Γ, VASP relaxed 13 defect structures with PBEsol, and then, with r²SCAN, the best at each charge that the defect held. A relaxation stops, often at its first step in the second functional, once it is predicted to gain under 4 meV more in the first or 8 meV in the second, and that gain is counted. One that runs out of steps may have up to 50 meV left. The size correction (after Kumagai and Oba) uses a static permittivity of 9.1 to 10.8 by axis.", "Only its likeliest places were calculated, so a lower one may have been missed. Only the nearest neighbours are listed, so longer bonds may be left out. HSE06 often makes so wide a gap too narrow, by a few tenths of an eV or, in the widest, by over 2 eV, so levels may lie further from one edge or both than is given, and one just inside the true gap may be missed. The edges' error also passes into the formation energies of charged states, and of those with a shallow or localised carrier.", "The remaining notes are on the crystal's structure and ground state.", "The gap in r²SCAN is typically 20 to 30% too narrow, by our tests."], "values": {"host_band_gap_eV": 6.93, "stable_charges": [1, -1], "transition_levels": [{"charges": "+1/-1", "above_valence_band_eV": 4.15, "below_conduction_band_eV": 2.78}], "formation_energy_with_fermi_level_at_valence_band_top_eV": {"+1": -1.95, "-1": 6.35}, "formation_energy_with_fermi_level_in_mid_gap_eV": 1.51, "growth_for_these_energies": {"favours_the_defect": "most", "chemical_potentials_from_elements_at_0_K_eV": {"H": -0.71}, "in_equilibrium_with": ["H₂ gas at 1000 K and 1 bar"]}}, "structure": {"cell": {"a": 5.168, "b": 6.842, "c": 11.744, "alpha": 92.96, "beta": 102.14, "gamma": 111.48}, "sites": [["Ba", "2i", 0.094, 0.3803, 0.2497], ["Y", "2i", 0.1729, 0.2017, 0.624], ["Y", "2i", 0.3166, 0.1948, 0.9559], ["Si", "2i", 0.2722, 0.9321, 0.218], ["Si", "2i", 0.372, 0.7516, 0.5656], ["O", "2i", 0.0215, 0.2737, 0.7909], ["O", "2i", 0.1272, 0.8534, 0.5558], ["O", "2i", 0.1722, 0.0587, 0.1168], ["O", "2i", 0.2942, 0.554, 0.6399], ["O", "2i", 0.3171, 0.0689, 0.3476], ["O", "2i", 0.4253, 0.7027, 0.4395], ["O", "2i", 0.448, 0.1183, 0.7846], ["F", "2i", 0.2862, 0.8261, 0.9457], ["F", "2i", 0.346, 0.4817, 0.0705]], "relaxed_in": "r²SCAN", "starting_structure": "a measured one from the Crystallography Open Database"}, "ground_state": {"method": "r²SCAN", "program": "our DFT code", "energy_above_hull_meV_per_atom": 0, "magnetic_order": "none"}, "notes_on_the_results": {"notes": ["Aligned by the mean electrostatic potential, HSE06's valence-band top lies 0.81 eV below r²SCAN's, and its conduction-band bottom 0.28 eV above r²SCAN's, whose gap is 5.84 eV with the supercell's settings. Unless it is said below, a deep level stays put while those edges move, so its depth changes by that edge's shift.", "The level (+1/−1) takes more than one electron at once (negative U), and there the charge 0 lies 1.13 eV higher.", "At a charge of +1, it has 1 O at 1.01 Å. At a charge of −1, it has 1 Si at 1.54 Å.", "With the Fermi level at the valence-band top, the formation energy is 3.32 eV at a charge of 0. By these runs that charge is never stable.", "H₂ is taken as no richer than at 1000 K and 1 bar, and all else is at 0 K. Steam and hydrogen's other gaseous compounds are counted only as solids at 0 K, so in a crystal that hydrogen reduces easily the true formation energy is higher. With the Fermi level less than 1.95 eV above the valence-band top, or less than 0.58 eV below the conduction-band bottom, its energy is below zero, so it would form until it had pushed the Fermi level back."]}, "run_times": {"this_property": ["Our DFT code, r²SCAN single point (28 atoms, 30 k-points): 21 s on 4 vCPUs (Intel Xeon Platinum 8488C).", "Our DFT code, HSE06 single point with band energies (28 atoms, 18 k-points, bands at 1 k-point): 2.9 min on 16 vCPUs (AMD EPYC).", "Our DFT code, r²SCAN single point with band energies (28 atoms, 72 k-points, bands at 4 k-points): 14 s on 16 vCPUs (AMD EPYC).", "Our DFT code, r²SCAN DFPT Γ-point phonons, permittivity and Born charges with their ground state (28 atoms, 30 k-points, further k-points of its own for the field's response): 90 s on 16 vCPUs (AMD EPYC).", "pydefect, finite-size charge corrections, 13 runs: 2 to 3 s each on 4 vCPUs, summing to 27 s.", "Its runs, timed or not, include those on the perfect crystal, and any on an element, but not those behind its hull of competing phases."]}}